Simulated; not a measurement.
{"material": "amorphous SiO₂/largely crystalline HfO₂ with an oxide layer of 50% Sr and 50% V", "family": "dipole layers between amorphous silica and largely crystalline hafnia", "design": {"dopant": "V", "codopant": "Sr", "share": 50}, "added_cations_1e14_per_cm2": {"Sr": 3.63, "V": 3.63}, "method": "Learned potentials made this structure. NEP89 quenched the two films, and PET-MAD relaxed them, and then, with every mass set to 25 u, melted the middle of the stack at 5000 K, held it at 3200 K for 4.5 ps, cooled it to 1400 K in 9 ps and then to 100 K, and relaxed it. r²SCAN at 500 eV (PAW, Γ point, dipole correction) then relaxed it for up to 12 steps, towards 0.12 eV/Å. Atoms tagged 0 stayed where the potentials put them, and those tagged 2 moved as one body. The undoped stacks' and crystalline oxides' values were calculated beforehand in the DFT code, with the same PAW files. A threshold shift is the vacuum step of a blank, which is the same stack with a layer of HfO₂, less this stack's.", "check_against_measurements": "This method missed its check: for six elements, differences between mean shifts were 0.32 V off, where 0.25 was allowed and predicting no change gives 0.44. That supports a large change's direction, and not its size. The other quantities are unchecked. Measured with Sr alone, in other stacks: the most negative of five caps of unknown dose (Kirsch et al., Applied Physics Letters, 2008), whose shifts were 0.25 to 0.6 V in size (Sivasubramani et al., VLSI Symposium 2007). No measured shift was compared for V.", "limits": "There is no silicon channel, gate metal or fixed charge, and the layer was put at the interface by hand. The potentials have no explicit long-range electrostatics. PET-MAD's energies favour large dipoles more than r²SCAN's do, so it probably exaggerates differences between layers. The slab's free faces can set its gap. The melt's height is fixed by an assumed volume for each oxide, which the added thickness mostly repeats.", "note": "This is one small glass. Its step scatters from glass to glass by 0.6 to 1.2 V, depending on the layer, so only the mean of many is a prediction. A state's shares are as the DFT code divides it among the atoms, and another division would give other shares.", "zero_of_the_shifts": "The blank only adds HfO₂ to HfO₂, which should shift nothing, yet its vacuum step lies 0.26 ± 0.05 V from that of the stack with no layer, for an unknown cause. So the zero of these shifts is unsure by about that much, and those from the blank were mostly more negative than the measured ones.", "threshold_shift_of_all_cells_V": {"mean": -0.648, "standard_error": 0.08, "cells": 126, "mean_from_the_stack_with_no_layer": -0.387}, "r2SCAN": {"vacuum_step_hafnia_less_silica_eV": -0.175, "slab_gap_eV": 1.877, "highest_filled_state_shares": {"O": 0.94, "Si": 0.0, "Hf": 0.05, "Sr": 0.0, "V": 0.0}, "lowest_empty_state_shares": {"O": 0.26, "Si": 0.02, "Hf": 0.0, "Sr": 0.0, "V": 0.72}, "threshold_shift_V": -1.451, "largest_force_left_eV_per_angstrom": 0.114, "dopants": {"Sr": {"effective_coordination_number": 5.57, "oxygen_bond_angstrom": 2.551, "share_of_its_oxygens_on_Si": 0.45, "share_of_its_oxygens_on_Hf": 0.55}, "V": {"effective_coordination_number": 3.81, "oxygen_bond_angstrom": 1.707, "share_of_its_oxygens_on_Si": 0.27, "share_of_its_oxygens_on_Hf": 0.47}}, "Si_O_Si_bridges": 45, "oxygens_on_one_Si": 8, "O_O_bonds": 0}, "structure_from_the_learned_potentials": {"cell_angstrom": [10.5, 10.5, 30.0], "elements": "O Si O O O O O O O O O O O Si Si Si O O Si Si O O O O Si Si O Si Si O Si O Si O O O O Si O Si Si O O O Si O O O O O Si O O O O O O O Si O Si O Si O O Si Si Si Si O O O O Hf O O O Hf O O O Hf O O Hf O O Hf Hf O O Hf O O O O Hf O O O O Hf Hf O Hf O Hf Hf O Hf O O O Hf O O Hf O O Hf O O O Hf Hf O Hf O O O O Hf Hf O O Hf O O O O O Hf O O O O O O O Sr V O O O O Sr Sr V O O Sr V V O O O", "tags": "1001100011101111001100100000111001101100011111010110100111100001110011001211212221112211222111111221212222212112122211212211211122122112211122211111111111111111111111", "positions_angstrom": [[7.49, 2.478, 12.599], [8.002, 7.991, 6.275], [7.133, 3.147, 7.646], [7.919, 6.576, 9.744], [0.729, 4.374, 9.897], [8.863, 3.274, 5.738], [6.727, 7.056, 5.888], [1.797, 2.548, 8.725], [8.72, 8.174, 12.528], [4.101, 6.404, 12.193], [1.794, 6.554, 10.978], [3.029, 1.208, 6.811], [10.358, 10.171, 12.143], [6.46, 0.738, 11.239], [8.946, 3.085, 12.132], [2.877, 7.428, 11.821], [7.755, 9.486, 5.614], [6.931, 1.698, 5.389], [4.561, 4.992, 11.547], [1.546, 7.841, 14.697], [6.109, 5.636, 8.021], [7.339, 0.576, 7.75], [0.796, 1.619, 10.632], [2.779, 5.827, 8.627], [5.842, 5.8, 6.434], [6.678, 1.872, 8.516], [9.803, 2.257, 8.194], [6.895, 0.259, 6.191], [4.623, 9.015, 9.771], [4.29, 3.966, 16.993], [8.919, 7.992, 14.109], [10.271, 7.116, 8.406], [10.006, 3.238, 6.876], [10.442, 7.671, 14.459], [4.892, 3.75, 12.496], [5.298, 10.439, 6.193], [5.818, 5.276, 10.58], [5.976, 2.767, 13.306], [10.113, 4.796, 7.321], [2.876, 5.554, 7.027], [8.895, 7.682, 9.065], [6.835, 1.858, 10.104], [8.919, 4.617, 12.741], [5.45, 10.181, 10.504], [9.04, 9.432, 11.577], [2.083, 1.07, 12.747], [8.03, 8.326, 7.86], [3.261, 4.398, 10.713], [1.516, 6.285, 6.442], [7.772, 10.428, 11.662], [0.598, 1.126, 12.185], [4.183, 9.732, 8.359], [5.417, 1.337, 12.338], [0.881, 2.665, 6.226], [4.234, 6.1, 6.304], [9.278, 8.853, 10.099], [1.944, 6.512, 15.515], [3.412, 8.629, 10.82], [2.044, 5.278, 9.984], [3.01, 3.944, 6.834], [10.464, 6.344, 6.982], [6.355, 4.455, 5.619], [4.367, 0.51, 7.397], [8.057, 6.697, 14.55], [9.274, 3.039, 10.57], [6.344, 6.312, 9.458], [2.219, 2.569, 7.145], [7.271, 3.165, 6.033], [0.178, 2.784, 9.591], [5.501, 7.699, 9.519], [9.401, 7.14, 5.976], [5.075, 1.674, 8.299], [3.742, 10.219, 20.313], [9.201, 10.112, 24.183], [0.26, 4.775, 20.883], [7.184, 3.06, 17.011], [5.701, 8.648, 22.789], [7.525, 3.007, 18.979], [2.201, 0.871, 22.603], [2.202, 3.396, 22.791], [7.452, 0.905, 24.558], [8.219, 8.528, 19.217], [5.208, 6.374, 18.596], [9.168, 4.128, 15.344], [7.45, 7.53, 23.079], [3.949, 6.156, 24.55], [1.7, 3.87, 16.447], [1.964, 5.566, 20.547], [2.201, 10.113, 24.184], [3.952, 8.964, 24.61], [9.199, 0.866, 22.6], [5.574, 0.709, 20.42], [7.473, 1.869, 20.882], [8.822, 1.471, 18.631], [4.724, 6.541, 16.017], [7.443, 7.197, 20.839], [0.962, 9.661, 17.439], [3.951, 0.906, 24.554], [2.201, 8.646, 22.792], [5.639, 1.876, 18.767], [5.702, 6.122, 22.598], [2.328, 1.303, 20.434], [3.951, 2.281, 23.083], [9.201, 3.391, 22.794], [5.701, 4.865, 24.179], [7.448, 3.716, 24.609], [3.95, 7.532, 23.081], [5.366, 2.368, 16.744], [7.45, 8.964, 24.606], [2.514, 8.608, 19.981], [4.03, 2.111, 21.042], [0.452, 3.713, 24.609], [6.991, 4.575, 20.29], [5.702, 10.114, 24.183], [9.203, 8.643, 22.791], [0.448, 6.154, 24.559], [9.312, 0.898, 20.455], [3.914, 7.401, 20.902], [9.204, 6.115, 22.598], [3.082, 5.526, 16.894], [2.195, 6.12, 22.6], [3.952, 3.715, 24.609], [0.804, 1.196, 16.824], [8.913, 5.513, 20.44], [0.45, 7.526, 23.084], [1.325, 10.32, 19.391], [5.401, 5.839, 20.551], [9.638, 9.111, 17.602], [0.452, 8.962, 24.611], [7.45, 6.157, 24.55], [6.7, 9.771, 19.758], [2.201, 4.864, 24.182], [7.45, 2.278, 23.084], [0.462, 1.922, 20.985], [1.074, 7.461, 20.79], [0.451, 2.278, 23.083], [5.701, 3.398, 22.788], [9.122, 4.161, 18.911], [3.827, 4.749, 20.643], [9.415, 9.498, 20.358], [5.704, 0.872, 22.602], [9.201, 4.863, 24.183], [0.449, 0.903, 24.555], [6.682, 0.472, 16.421], [2.257, 2.5, 18.775], [2.327, 8.327, 18.072], [6.827, 8.324, 17.26], [3.432, 1.392, 16.505], [9.237, 6.793, 19.008], [8.951, 1.644, 16.171], [6.809, 9.426, 15.841], [5.529, 9.147, 14.881], [2.018, 5.686, 18.523], [2.307, 8.028, 13.218], [1.744, 9.236, 15.497], [3.325, 1.866, 10.723], [3.611, 0.173, 14.349], [2.096, 2.335, 17.108], [8.346, 9.312, 14.898], [10.068, 2.171, 12.933], [10.136, 5.53, 17.208], [8.173, 4.936, 14.305], [6.009, 6.671, 17.11], [6.673, 4.191, 14.166], [7.247, 5.666, 16.85], [5.394, 2.114, 14.676]]}, "structure_after_r2SCAN": {"cell_angstrom": [10.5, 10.5, 30.0], "elements": "O Si O O O O O O O O O O O Si Si Si O O Si Si O O O O Si Si O Si Si O Si O Si O O O O Si O Si Si O O O Si O O O O O Si O O O O O O O Si O Si O Si O O Si Si Si Si O O O O Hf O O O Hf O O O Hf O O Hf O O Hf Hf O O Hf O O O O Hf O O O O Hf Hf O Hf O Hf Hf O Hf O O O Hf O O Hf O O Hf O O O Hf Hf O Hf O O O O Hf Hf O O Hf O O O O O Hf O O O O O O O Sr V O O O O Sr Sr V O O Sr V V O O O", "tags": "1001100011101111001100100000111001101100011111010110100111100001110011001211212221112211222111111221212222212112122211212211211122122112211122211111111111111111111111", "positions_angstrom": [[7.551, 2.464, 12.523], [8.002, 7.991, 6.275], [7.133, 3.147, 7.646], [7.945, 6.565, 9.744], [0.786, 4.376, 9.918], [8.863, 3.274, 5.738], [6.727, 7.056, 5.888], [1.797, 2.548, 8.725], [8.876, 8.137, 12.467], [4.203, 6.422, 12.163], [1.876, 6.562, 10.993], [3.029, 1.208, 6.811], [10.426, 10.172, 12.111], [6.531, 0.751, 11.229], [9.012, 3.104, 12.133], [2.983, 7.444, 11.795], [7.755, 9.486, 5.614], [6.931, 1.698, 5.389], [4.636, 4.986, 11.563], [1.748, 7.87, 14.665], [6.109, 5.636, 8.021], [7.339, 0.576, 7.75], [0.83, 1.621, 10.624], [2.779, 5.827, 8.627], [5.842, 5.8, 6.434], [6.678, 1.872, 8.516], [9.803, 2.257, 8.194], [6.895, 0.259, 6.191], [4.69, 9.026, 9.754], [4.584, 3.903, 16.927], [9.134, 7.974, 14.045], [10.271, 7.116, 8.406], [10.006, 3.238, 6.876], [10.657, 7.642, 14.394], [4.991, 3.793, 12.558], [5.298, 10.439, 6.193], [5.868, 5.236, 10.557], [6.09, 2.769, 13.301], [10.113, 4.796, 7.321], [2.876, 5.554, 7.027], [8.895, 7.682, 9.065], [6.894, 1.868, 10.086], [8.978, 4.603, 12.786], [5.547, 10.182, 10.46], [9.105, 9.435, 11.554], [2.147, 1.081, 12.731], [8.03, 8.326, 7.86], [3.326, 4.395, 10.732], [1.516, 6.285, 6.442], [7.827, 10.417, 11.672], [0.657, 1.126, 12.176], [4.183, 9.732, 8.359], [5.456, 1.365, 12.281], [0.881, 2.665, 6.226], [4.234, 6.1, 6.304], [9.286, 8.888, 10.053], [2.22, 6.568, 15.477], [3.485, 8.649, 10.794], [2.101, 5.276, 10.012], [3.01, 3.944, 6.834], [10.464, 6.344, 6.982], [6.355, 4.455, 5.619], [4.367, 0.51, 7.397], [8.253, 6.702, 14.494], [9.325, 3.067, 10.568], [6.372, 6.299, 9.458], [2.219, 2.569, 7.145], [7.271, 3.165, 6.033], [0.208, 2.79, 9.592], [5.541, 7.692, 9.503], [9.401, 7.14, 5.976], [5.075, 1.674, 8.299], [4.119, 10.27, 20.197], [9.618, 10.161, 24.062], [0.659, 4.834, 20.727], [7.504, 3.001, 16.904], [6.117, 8.698, 22.669], [7.902, 3.027, 18.876], [2.618, 0.921, 22.482], [2.618, 3.446, 22.671], [7.868, 0.955, 24.438], [8.559, 8.563, 19.109], [5.541, 6.288, 18.408], [9.443, 4.106, 15.305], [7.867, 7.579, 22.959], [4.366, 6.205, 24.43], [2.063, 3.897, 16.297], [2.366, 5.618, 20.442], [2.618, 10.163, 24.064], [4.369, 9.013, 24.49], [9.616, 0.915, 22.479], [5.969, 0.721, 20.33], [7.887, 1.884, 20.755], [9.223, 1.511, 18.524], [5.073, 6.447, 15.823], [7.844, 7.245, 20.711], [1.282, 9.743, 17.388], [4.368, 0.955, 24.434], [2.618, 8.696, 22.672], [6.001, 1.894, 18.703], [6.118, 6.172, 22.477], [2.731, 1.36, 20.342], [4.367, 2.33, 22.963], [9.617, 3.441, 22.674], [6.118, 4.914, 24.059], [7.864, 3.765, 24.489], [4.366, 7.582, 22.961], [5.679, 2.308, 16.715], [7.866, 9.013, 24.486], [2.887, 8.669, 19.883], [4.437, 2.153, 20.92], [0.869, 3.762, 24.489], [7.378, 4.62, 20.171], [6.118, 10.164, 24.062], [9.619, 8.692, 22.671], [0.865, 6.203, 24.439], [9.75, 0.946, 20.34], [4.307, 7.443, 20.752], [9.621, 6.165, 22.478], [3.434, 5.507, 16.781], [2.612, 6.17, 22.48], [4.368, 3.764, 24.488], [1.139, 1.265, 16.74], [9.303, 5.564, 20.304], [0.867, 7.576, 22.964], [1.648, 10.38, 19.343], [5.786, 5.881, 20.428], [9.954, 9.21, 17.494], [0.868, 9.012, 24.49], [7.867, 6.206, 24.43], [6.988, 9.758, 19.549], [2.617, 4.914, 24.062], [7.866, 2.328, 22.964], [0.877, 1.998, 20.88], [1.453, 7.511, 20.687], [0.868, 2.327, 22.963], [6.117, 3.447, 22.668], [9.487, 4.196, 18.785], [4.232, 4.79, 20.535], [9.724, 9.541, 20.257], [6.12, 0.921, 22.482], [9.618, 4.913, 24.062], [0.865, 0.953, 24.434], [6.96, 0.425, 16.386], [2.587, 2.57, 18.677], [2.674, 8.417, 17.978], [7.136, 8.228, 17.083], [3.743, 1.321, 16.493], [9.592, 6.83, 18.845], [9.266, 1.566, 16.084], [7.053, 9.405, 15.74], [5.762, 9.172, 14.78], [2.409, 5.728, 18.411], [2.477, 8.086, 13.184], [1.943, 9.282, 15.427], [3.357, 1.856, 10.719], [3.802, 0.172, 14.28], [2.455, 2.376, 17.018], [8.596, 9.327, 14.798], [10.123, 2.165, 12.924], [10.545, 5.537, 17.109], [8.321, 4.915, 14.41], [6.344, 6.575, 16.926], [6.846, 4.108, 14.214], [7.582, 5.554, 16.641], [5.573, 2.03, 14.639]]}, "run_times": ["melt and quench of 2 cells with the learned potential PET-MAD, 64 runs (166 atoms): 2,007 to 5,670 s each on 4 vCPUs (AMD EPYC, Intel Xeon).", "r²SCAN relaxation, 128 runs (166 atoms): 115 to 1,144 s each on 16 vCPUs (AMD EPYC, Intel Xeon).", "HSE06 single point, 4 runs (166 atoms): 723 to 1,045 s each on 16 vCPUs (AMD EPYC, Intel Xeon)."]}